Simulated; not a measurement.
{"formula": "Pt8Zn2Ga", "space_group": "C2/m", "property": "Bader charges", "method": {"name": "r²SCAN, with Bader's analysis of the density", "program": "our DFT code", "known_error": "In our tests on over 100 crystals, our DFT code's and VASP's mean charges of an element differed by 0.01 e in the median, and by about 0.3 e at most, in perchlorates, where our DFT code's match a calculation with all the electrons."}, "notes": ["Sites are numbered by element in the order of the structure's list, and are given only where an element's atoms differ by 0.05 e or more.", "A Bader charge is not an oxidation state: in a salt it's usually smaller, and in an alloy it also counts how the atoms share the space.", "Our own script averages the atoms' charges, and gives any maximum of the density on a bond between two like atoms of a non-metal or metalloid to those atoms.", "Electrons between the atoms, as in an electride, count as an atom's unless the density has a maximum there.", "The values leave out spin–orbit coupling."], "structure": {"cell": {"a": 13.825, "b": 4.014, "c": 6.123, "beta": 105.59}, "sites": [["Pt", "4i", 0.0951, 0, 0.4529], ["Pt", "4i", 0.1765, 0, 0.9232], ["Pt", "4i", 0.3547, 0, 0.7973], ["Pt", "4i", 0.4546, 0, 0.2714], ["Zn", "4i", 0.2758, 0, 0.3544], ["Ga", "2a", 0, 0, 0]], "relaxed_in": "r²SCAN", "starting_structure": "a calculated one from the Alexandria database"}, "values": {"mean_charges_e": {"Pt": -0.31, "Zn": 0.74, "Ga": 0.97}, "charges_of_unlike_sites_e": {"Pt1": -0.31, "Pt2": -0.32, "Pt3": -0.34, "Pt4": -0.25}, "mean_basin_volumes_Å3": {"Pt": 16.7, "Zn": 9.9, "Ga": 10.4}}, "ground_state": {"method": "r²SCAN", "program": "our DFT code", "energy_above_hull_meV_per_atom": 69, "magnetic_order": "none"}, "run_times": {"this_property": ["Our DFT code, r²SCAN single point with Bader charges (11 atoms, 576 k-points): 21 s on 16 vCPUs (AMD EPYC)."]}}